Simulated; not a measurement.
{"formula": "CaV4O10", "space_group": "Pmm2", "property": "surface energy and work function", "of": {"face": "(0 1 0)", "termination": "half a plane of O, with VO at 1.72 Å beneath it as cut"}, "method": {"name": "r²SCAN on a slab", "program": "dft", "known_error": "In our r²SCAN tests on four faces of Fe and Ni, work functions were 0.25 to 1.0 eV too low, and Fe's mean surface energy matched measurement; other magnets' are untested."}, "notes": ["The slab was started in the crystal's magnetic order, and no other was tried at the face.", "The surface stress is rough: in our test on one face of a metal, it went from 0.8 to 1.9 N/m with the mesh and the thickness.", "The moments are sizes, for each element's outermost atoms, however deep those lie. Each is within a sphere whose radius is about 0.4 of its atom's shortest bond, so a change in that bond at the face changes the value by that alone.", "The cut leaves half of one plane on each side, and a face that ends in a whole plane can have very different values.", "The cut breaks 5.9 V–O (1.77 Å) bonds per nm², for the two new faces together.", "The slab's atoms weren't shaken in DFT, so any distortion that orders the orbitals at the face may have been missed. In our tests with a U on six faces whose ions have a choice of orbitals, shaking lowered two surface energies, by 12 and 23%.", "The slab is bare and stoichiometric. A learned potential (PET-OMat) chose its cut and starting positions, from which r²SCAN relaxed it. A reconstruction may have been missed, and no other thickness was tried.", "The remaining notes are on the crystal's structure and ground state.", "Without a U, r²SCAN can turn an insulating oxide or halide with moments into a metal.", "r²SCAN can give a metal moments that are too large, or that the real one lacks, and can choose the wrong order."], "caution": "Some of these results are doubtful; see the notes after them.", "values": {"surface_energy_J_per_m2": 0.51, "work_function_eV": 6.81, "tensile_surface_stress_averaged_over_directions_N_per_m": -0.4, "outer_atoms_move_out_from_slab_middle_A": {"O": -0.23}, "moment_within_spheres_of_topmost_atoms_μB": {"V": 0.17}, "their_moment_within_spheres_in_the_crystal_μB": {"V": 0.19}}, "structure": {"cell": {"a": 3.585, "b": 11.292, "c": 4.75}, "sites": [["Ca", "1a", 0, 0, 0], ["V", "2g", 0, 0.3487, 0.2234], ["V", "2h", 0.5, 0.1552, 0.4615], ["O", "1b", 0, 0.5, 0.3187], ["O", "1c", 0.5, 0, 0.3141], ["O", "2g", 0, 0.1726, 0.3316], ["O", "2g", 0, 0.3469, 0.8915], ["O", "2h", 0.5, 0.1274, 0.801], ["O", "2h", 0.5, 0.3192, 0.3416]], "relaxed_in": "r²SCAN", "starting_structure": "a calculated one from the Alexandria database", "slab": {"atoms": 60, "thickness_A": 22.6, "surface_cell": {"a": 3.59, "b": 9.5, "gamma": 90.0}}}, "ground_state": {"method": "r²SCAN", "program": "dft", "energy_above_hull_meV_per_atom": 41, "magnetic_order": "antiferromagnetic", "kind_of_order_is_decided_in_this_method": false}, "notes_on_the_results": {"notes": ["Relaxing moves O atoms by up to 2.6 Å, so the values are of a face that has rearranged, and may no longer end as it was cut.", "In r²SCAN+U (U = 1 eV on V) the crystal has a gap of 0.32 eV. Here it's relaxed and cut without the U, which our slabs keep only for closed shells, or for magnets with a clear gap. The slab's d or f electrons may still have settled in other orbitals than the crystal's, which isn't checked directly.", "The remaining notes are on the crystal's structure and ground state.", "Learned potentials relaxed some other structures of this formula and put them higher, and DFT didn't calculate them, so one may still be lower.", "The magnetic order is undecided, since the lowest states are too close to rank with confidence.", "The ground state's Fermi level lies about 0.7 eV above a gap of about 1.7 eV, with 4 electrons between them for every 30 atoms, and about 0.2 eV below a gap of about 0.4 eV, with 2 holes between them for every 30 atoms."]}, "run_times": {"this_property": ["The learned potential PET-OMat, first guess at the structure, which DFT may not use (30 atoms): 14 s on 4 vCPUs (AMD EPYC).", "The learned potential PET-OMat, screening and relaxations of candidate slabs, 4 runs: from 2.2 min (at most 96 atoms, 1 face) to 12 min (at most 172 atoms, 7 faces) on 16 vCPUs, summing to 26 min.", "r²SCAN relaxation in a fixed cell, 3 runs (spin-polarised, cell with vacuum): from 3.9 min (60 atoms, 44 k-points, 10 steps) to 11 min (90 atoms, 22 k-points, 7 steps) on 16 vCPUs (AMD EPYC), summing to 25 min.", "r²SCAN single point, 6 runs (spin-polarised): from 94 s (30 atoms, 672 k-points) to 7.6 min (90 atoms, 48 k-points, cell with vacuum) on 16 vCPUs (AMD EPYC), summing to 24 min.", "Together these used 20 vCPU-hours.", "These runs were for 3 cuts of its faces together."]}}